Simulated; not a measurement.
{"formula": "Ba2Au4GaSn3", "space_group": "P-4m2", "property": "plasma frequency and Fermi velocity", "method": {"name": "r²SCAN", "program": "The DFT code and BoltzTraP2 26.3.1", "known_error": "In our tests on 28 metals, its plasma frequencies missed the measured ones by 13% in the median and were mostly too high, most of all in the magnets Fe and FeSn, at 1.7 and 2.6 times the measured."}, "notes": ["BoltzTraP2 interpolated the bands from 216 irreducible k-points. The sums over the Fermi surface are at 300 K, without spin–orbit coupling. The plasma frequency is Drude's, unscreened. All electrons are taken to have one mean free path λ, which isn't calculated. Correlations that make electrons heavier are left out."], "values": {"plasma_frequency_eV": 4.74, "rms_fermi_velocity_1e5_m_per_s": 7.07, "resistivity_times_mean_free_path_1e-16_ohm_m2": 16.1, "lowest_plasma_frequency_eV": 3.67, "highest_plasma_frequency_eV": 5.19, "resistivity_times_mean_free_path_along_best_axis_1e-16_ohm_m2": 13.4, "resistivity_times_mean_free_path_along_worst_axis_1e-16_ohm_m2": 27.1}, "structure": {"cell": {"a": 4.806, "c": 11.062}, "sites": [["Ba", "2g", 0, 0.5, 0.2486], ["Au", "1a", 0, 0, 0], ["Au", "1b", 0.5, 0.5, 0], ["Au", "2g", 0, 0.5, 0.6214], ["Ga", "1c", 0.5, 0.5, 0.5], ["Sn", "1d", 0, 0, 0.5], ["Sn", "2g", 0, 0.5, 0.8717]], "relaxed_in": "r²SCAN", "starting_structure": "a calculated one from the Alexandria database"}, "ground_state": {"method": "r²SCAN", "program": "dft", "energy_above_hull_meV_per_atom": 4, "magnetic_order": "none"}, "notes_on_the_results": {"notes": ["The plasma frequency is 5.19 eV in the ab plane and 3.67 along c, with a root mean square of 4.74. On their own k-mesh, these sums have 0.44 states per eV and atom at the Fermi level.", "The resistivity times λ is 13.4 × 10⁻¹⁶ Ω m² in the ab plane and 27.1 along c, with a harmonic mean of 16.1."]}, "run_times": {"this_property": ["r²SCAN single point with band energies (10 atoms, 192 k-points, bands at 40 k-points): 34 s on 4 vCPUs (AMD EPYC).", "r²SCAN single point with band energies, 4 runs (10 atoms, 192 k-points): from 16 s (bands at 92 k-points) to 40 s (bands at 320 k-points) on 16 vCPUs (AMD EPYC), summing to 2.0 min.", "BoltzTraP2, band interpolation and Boltzmann transport, 3 runs (10 atoms): from 4 s (5 bands, 40 irreducible k-points) to 7 s (6 bands, 92 irreducible k-points) on 4 vCPUs (AMD EPYC), summing to 17 s.", "Together these used 36 vCPU-minutes."]}}